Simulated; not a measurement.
{"formula": "SrGa2As2O7", "space_group": "R32", "property": "relaxed structure and formation energy", "method": {"name": "r²SCAN", "program": "dft", "known_error": "On oxides and halides in our tests, it missed measured formation enthalpies by 0.07 eV per atom and volumes by 1% on average. Its competing phases and elements may have used one too. Put on one zero, their energies agreed within 0.13 meV per atom in nine of ten, but about one magnetic run in fifty ended in another state."}, "notes": ["A learned potential took the relaxation's first steps, and DFT finished it. No distortion of lower symmetry was looked for, except any that an order of spins or orbitals brings, so the crystal may be unstable against one.", "The hull is built from a list of measured and predicted phases of these elements, in the same method. Most of those were relaxed by a learned potential and then loosely by DFT, which in a few left the potential's cell as it was.", "A label such as O1 counts that element's sites, in the structure's order.", "Our list of phases has no other structure of this formula, so none was compared.", "The gap in r²SCAN is typically 20 to 30% too narrow, by our tests."], "values": {"formation_energy_eV_per_atom": -2.007, "energy_above_hull_meV_per_atom": 10, "cohesive_energy_eV_per_atom": 4.77, "band_gap_eV": 4.5, "gap_is_direct": false, "least_direct_gap_eV": 4.59, "density_g_per_cm3": 4.18, "volume_Å3_per_atom": 16.19, "magnetic_order": "none", "dimensions_of_bonding": 3, "is_polar": false, "nearest_neighbours_Å": {"Ga–O": 1.76, "As–O": 1.79, "Sr–O": 2.59}, "neighbours": {"Sr": "6 O at 2.59 Å [SrO₆ trigonal prism]", "Ga": "4 O (1 at 1.76 and 3 at 1.86 Å) [GaO₄ tetrahedron, angles 106 to 113°]", "As": "3 O at 1.79 Å [AsO₃ trigonal pyramid]", "O1": "2 Ga at 1.76 Å (180° apart)", "O2": "1 As at 1.79 Å, 1 Ga at 1.86 Å (As–O–Ga 113°) and 1 Sr at 2.59 Å"}, "shortest_distances_of_other_pairs_Å": {"Ga–Ga": 3.53, "Sr–Ga": 3.8}, "lowest_mixture_of_other_formulas": [{"formula": "SrAs2O4", "space_group": "C2", "share_of_atoms": 0.583, "formation_energy_eV_per_atom": -1.966, "structure_is_by_analogy": true}, {"formula": "Ga2O3", "space_group": "C2/m", "share_of_atoms": 0.417, "formation_energy_eV_per_atom": -2.087, "structure_is_from": "the Materials Project"}], "energy_above_that_mixture_meV_per_atom": 10}, "structure": {"cell": {"a": 5.26, "c": 24.33}, "sites": [["Sr", "3a", 0, 0, 0], ["Ga", "6c", 0, 0, 0.4275], ["As", "6c", 0, 0, 0.231], ["O", "3b", 0, 0, 0.5], ["O", "18f", 0.0209, 0.4006, 0.9353]], "relaxed_in": "r²SCAN", "before_relaxation": {"source": "a calculated one from the Open Quantum Materials Database", "space_group": "R32", "cell": {"a": 5.274, "c": 24.252}, "sites": [["Sr", "3a", 0, 0, 0], ["Ga", "6c", 0, 0, 0.4268], ["As", "6c", 0, 0, 0.2301], ["O", "3b", 0, 0, 0.5], ["O", "18f", 0.0207, 0.3948, 0.9356]]}}, "notes_on_the_results": {"notes": ["Through its 6 O, Sr shares corners with 6 Ga and 6 As. Through its 4 O, Ga shares corners with 3 Sr, 1 Ga (Ga–O–Ga 180°) and 3 As. Through its 3 O, As shares corners with 3 Sr and 3 Ga.", "The formation energy is relative to fcc Sr (ferromagnetic in r²SCAN, unlike the real metal; the moments lower that metal by about 8 meV per Sr atom), α-Ga, black As (not its usual form) and O₂ molecules.", "The relaxed crystal is itself among the listed phases, one from OQMD.", "No moments survive from a start with parallel spins.", "The band gap is indirect, from Γ to a point near k = (0.34, 0.34, 0). The least direct gap lies at a point near k = (0.32, 0.3, 1.17). Here k is in the reciprocal axes of the conventional cell."]}, "run_times": {"relaxation_and_ground_state": ["The learned potential PET-MAD, first guess at the structure, which DFT may not use (12 atoms): 10 s on 4 vCPUs (AMD EPYC).", "r²SCAN single point, 2 runs (12 atoms): 5 s (49 k-points, spin-polarised) and 15 s (196 k-points) on 4 vCPUs.", "r²SCAN relaxation (12 atoms, 49 k-points, 6 steps): 22 s on 4 vCPUs (AMD EPYC 7R43).", "r²SCAN single point with band energies, 3 runs (12 atoms, 49 k-points): from 7 s (bands at 24 k-points) to 15 s (bands at 36 k-points) on 4 vCPUs, summing to 29 s.", "Together these used 5.4 vCPU-minutes."]}}